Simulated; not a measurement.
{"formula": "Ti5MoN6", "space_group": "C2/m", "property": "dilute substitutional solute", "of": {"solute": "Si"}, "method": {"name": "r²SCAN supercell, relaxed in a fixed cell and corrected for its strain", "program": "dft", "known_error": "In pure non-magnetic metals, plain r²SCAN missed 22 measured heats of solution by 0.13 eV on average and up to 0.5, 32 changes of volume by 0.6 Å³ and up to 3.8, with transition metals' the worst, and 18 bindings with a vacancy by 0.07 eV and up to 0.2, and all three heats at saturation were 0.3 to 0.7 eV too high; no compound was checked."}, "notes": ["One atom of Si took the place of one of Ti or Mo or N in a supercell of 96 atoms that repeats every 10.4 Å, and the atoms were relaxed in the fixed cell. Each of six unlike sites was calculated.", "An element's sites are numbered in the order in which the structure lists them."], "values": {"replaces": "Ti", "site": ["Ti", "4g", 0, 0.3382, 0], "heat_of_solution_from_its_element_eV": 0.62, "chemical_potential_of_the_replaced_atom_for_that_heat_from_its_element_eV": -2.8, "heat_of_solution_at_saturation_eV": 2.29, "change_of_volume_Å3_per_solute_atom": -3.2}, "structure": {"cell": {"a": 5.202, "b": 9.015, "c": 5.184, "beta": 109.38}, "sites": [["Ti", "2a", 0, 0, 0], ["Ti", "4g", 0, 0.3382, 0], ["Ti", "4h", 0, 0.166, 0.5], ["Mo", "2d", 0, 0.5, 0.5], ["N", "4i", 0.2423, 0, 0.7541], ["N", "8j", 0.2438, 0.1721, 0.2453]], "relaxed_in": "r²SCAN", "starting_structure": "a calculated one from the Alexandria database"}, "ground_state": {"method": "r²SCAN", "program": "dft", "energy_above_hull_meV_per_atom": 34, "magnetic_order": "none"}, "notes_on_the_results": {"notes": ["Its heat of solution on Ti2 is 0.62 eV, counted from Si (space group Fd-3m). By these energies the host lies above a mixture of other phases, and so can't grow in equilibrium. The conditions that those would set stand in for its growth, with a chemical potential, counted from the element at 0 K, of −2.80 eV for Ti. The heat would be 0.69 eV on Ti3, 0.70 eV on Ti1, 0.90 eV on Mo, 5.23 eV on N2 and 5.27 eV on N1. At saturation the heat on Ti2 is 2.29 eV, with chemical potentials, counted from the elements at 0 K, of −1.67 eV for Si and −2.80 eV for Ti, in equilibrium with elemental Mo, solid Mo₅N₆ (structure by analogy), solid TiN from the Materials Project and solid MoSi₂N₄ from our own calculations. That heat depends on how stable solid Mo₅N₆ and solid MoSi₂N₄ really are, for which only a predicted structure was used. The higher the heat at saturation, the less dissolves. The host lies 34 meV per atom above its competing phases of other formulas, and is taken as level with them for the chemical potentials, which is a convention: setting them by the host and some of those phases could move a heat by many times that much.", "With the Si on Ti2, relaxing moves the nearest atoms: 6 N by 0.17 Å inwards. The Si ends 0.04 Å off the site, and as nearest neighbours has 6 N at 1.91 to 1.95 Å. By the cell's stress and the host's bulk modulus, each atom of Si would shrink the crystal by 3.2 Å³, or 33% of a mean atom's volume. The solute is set against the supercell relaxed without it, which lies 0.05 eV under the undistorted crystal. This state has no moments, and no run started with one on the solute.", "On Ti3 the Si would change the volume by −2.9 Å³, and has 6 N at 1.94 Å. On Ti1 it would change the volume by −3.1 Å³, and has 6 N at 1.90 to 1.95 Å. On Mo it would change the volume by −3.9 Å³, and has 6 N at 1.94 to 1.98 Å. On N2 it would change the volume by +12.5 Å³, and has 5 Ti at 2.29 to 2.33 Å and 1 Mo at 2.30 Å.", "No site between the atoms was calculated. Each cell was relaxed again after the Si had been pushed 0.3 Å off its place, so that no symmetry could hold it. That lowered the cell's energy by 0.05 eV for the lone Si on Ti1 and 0.06 eV for the lone Si on Mo, and the results above are for those forms. A lower form may still have been missed. Zero-point motion and the entropy of vibrations are left out."]}, "run_times": {"this_property": ["Choice of a supercell: 2 s on 16 vCPUs (AMD EPYC).", "r²SCAN single point (12 atoms, 1,440 k-points): 25 s on 4 vCPUs (AMD EPYC).", "r²SCAN single point, 25 runs: from 23 s (12 atoms, 1,440 k-points) to 12 min (96 atoms, 180 k-points) on 16 vCPUs, summing to 2.0 h.", "r²SCAN relaxation in a fixed cell, 20 runs (96 atoms, 3×3×3 k-mesh): from 59 s (6 steps) to 8.8 min (10 steps) on 16 vCPUs, summing to 65 min.", "Together these used 50 vCPU-hours.", "Its runs, timed or not, include those on the perfect crystal, but not any shared ones behind its elements' energies and its competing phases."]}}